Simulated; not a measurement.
{"series": "XPS lines: one dangling bond's passivants (at H166, a dangling bond on N, backed by three Ga) in a stack of Al₂O₃ on Al₀.₂₅Ga₀.₇₅N(0001), by the passivant", "what_changes": "the passivant. The atom with the hole differs too, as each member says", "about": "These values are gathered from the members' own records, and the series may have further members that aren't given here. A pair of members is compared in the methods that have both. The methods disagree on it if two put it in opposite orders, each by more than any stated margin, and it's otherwise too close to tell if one is within that margin. Signs are counted likewise. A percentage is null where the mean size is within the margin. Agreement between methods doesn't show that they're right.", "quantities": [{"quantity": "the change that the defect makes in an atom's Ga 2p binding energy, in eV, with the defect in charge 0", "methods_and_checks": ["XPS binding energies by ΔSCF in VASP 6.6.1, with plane waves to 420 eV and PAW potentials, in the screened hybrid HSE06, the meta-GGA r²SCAN and the GGA PBEsol, each self-consistent. A binding energy is the total energy with one core electron taken from one atom, less the ground state's, with the atoms held. The valence electrons relax about the hole. The hole is spherical and has no spin, and the other core electrons are frozen, so there are no multiplets, spin–orbit splittings, satellites or widths. The structures were relaxed beforehand in our DFT code's HSE06. The runs have the one k-point (¼, ¼, ¼). The electron leaves the cell, and the hole's periodic images are removed by this study's own solution of Komsa and Pasquarello's model, with the layers' calculated optical permittivities. That leaves a lone hole at its nearest interface, with the thick layer on each side going on for ever, and with any layer of under 8.5 Å between them as it is. No layer has free carriers. The defect has the lowest form that a search found near its site, from starts that were built by rule or proposed by learned potentials. It's named as it was built, and its bonds show what it became. Only a few of the added and near atoms have a hole. Most near ones were picked for a bond to an added atom or for the largest change of their potential in our DFT code, so they aren't typical. Each charge has the spin that a search for lower electronic states found in our DFT code, and keeps it with the hole. Of the charges that stayed at the defect, those given are up to three that HSE06 has lowest as the Fermi level crosses the gap of Al₀.₂₅Ga₀.₇₅N, with the one at its top, and the neutral one of a bare O vacancy. None under −4 was tried, and those over +4 only for some impurities and added protons. The defect's own images are removed by that model too, with static permittivities, and its cell is lined up with the clean stack at the far atoms. Each binding energy is calculated as a difference from the same line in a gas. A shift uses no measured value. The valence edge of Al₀.₂₅Ga₀.₇₅N is its bulk's, at the layer's middle in the clean stack, in each functional's own bands, and a crystal's includes spin–orbit coupling. Its distance from this cell's last filled level is our DFT code's, with r²SCAN's for PBEsol. A measurement from the Fermi level is higher by that level's height over the edge. Against measurements, this study's HSE06 values (r²SCAN's at metals) were off on average by 0.32 eV (28.4%) in 55 shifts of atoms at interfaces or defects (with the right sign in 50 of the 51 of 0.3 eV or more), 0.33 eV (12.1%) in 16 shifts between layers (with the right sign in 16 of the 16 of 0.3 eV or more) and 0.42 eV (42% of a typical shift of 1 eV) in 38 lines counted from another element's or from a metal's Fermi level. Our marks are 25% with nine right signs in ten for each of the first two groups, and 0.5 eV for the third. By those, the first misses. Without GeO₂'s values, whose miss led us to change Ge's PAW file, the first group was 0.29 eV (26.6%) off, and the first misses. 49 more measured values have no calculated one. A measured peak's assignment to a bonding is itself often inferred, and some were measured on another shell, as Ga's and Ge's 3d. Of the shifts in the first two groups, Ga's 6 were 0.39 eV (55%) off, too small. As a test of the frozen core, HSE06's shifts between gas molecules were set against all-electron ΔSCF in PySCF: Ga 2p was, on average over 2 shifts, 0.08 eV (5%) too large. Each value is one atom's, in one small model, and atoms of one bonding differ by a few tenths of an eV in a glass. The core is frozen but for the hole."], "members": [{"member": "a dangling bond on N, backed by three Ga, with O in place of the N (built at H166 and N1), 1.2 Å into the Al₀.₂₅Ga₀.₇₅N from interface 2: Ga28, bonded to the added O, with bonds to three N and one O", "HSE06": 0.19, "r²SCAN": 0.18, "PBEsol": 0.17}, {"member": "a dangling bond on N, backed by three Ga, with S in place of the N (built at H166 and N1), 0.5 Å into the Al₀.₂₅Ga₀.₇₅N from interface 2: Ga17, bonded to the added S, with bonds to three N and one S", "HSE06": 0.07, "r²SCAN": 0.07, "PBEsol": 0.06}], "agreement": {"margin": 0.1, "all methods": {"on_each_member's_sign": {"agree": 1, "disagree": 0, "too_close_to_tell": 1}, "on_each_pair's_order": {"agree": 1, "disagree": 0}}, "r²SCAN against HSE06": {"on_each_member's_sign": {"agree": 1, "disagree": 0, "too_close_to_tell": 1}, "on_each_pair's_order": {"agree": 1, "disagree": 0}, "mean_difference": -0.005, "mean_absolute_difference_as_percent_of_the_mean_size": 3.8, "mean_absolute_difference_in_changes_between_members_as_percent_of_their_mean_size": 8.3}, "PBEsol against HSE06": {"on_each_member's_sign": {"agree": 1, "disagree": 0, "too_close_to_tell": 1}, "on_each_pair's_order": {"agree": 1, "disagree": 0}, "mean_difference": -0.015, "mean_absolute_difference_as_percent_of_the_mean_size": 11.5, "mean_absolute_difference_in_changes_between_members_as_percent_of_their_mean_size": 8.3}}}, {"quantity": "the change that the defect makes in an atom's N 1s binding energy, in eV, with the defect in charge 0", "methods_and_checks": ["XPS binding energies by ΔSCF in VASP 6.6.1, with plane waves to 420 eV and PAW potentials, in the screened hybrid HSE06, the meta-GGA r²SCAN and the GGA PBEsol, each self-consistent. A binding energy is the total energy with one core electron taken from one atom, less the ground state's, with the atoms held. The valence electrons relax about the hole. The hole is spherical and has no spin, and the other core electrons are frozen, so there are no multiplets, spin–orbit splittings, satellites or widths. The structures were relaxed beforehand in our DFT code's HSE06. The runs have the one k-point (¼, ¼, ¼). The electron leaves the cell, and the hole's periodic images are removed by this study's own solution of Komsa and Pasquarello's model, with the layers' calculated optical permittivities. That leaves a lone hole at its nearest interface, with the thick layer on each side going on for ever, and with any layer of under 8.5 Å between them as it is. No layer has free carriers. The defect has the lowest form that a search found near its site, from starts that were built by rule or proposed by learned potentials. It's named as it was built, and its bonds show what it became. Only a few of the added and near atoms have a hole. Most near ones were picked for a bond to an added atom or for the largest change of their potential in our DFT code, so they aren't typical. Each charge has the spin that a search for lower electronic states found in our DFT code, and keeps it with the hole. Of the charges that stayed at the defect, those given are up to three that HSE06 has lowest as the Fermi level crosses the gap of Al₀.₂₅Ga₀.₇₅N, with the one at its top, and the neutral one of a bare O vacancy. None under −4 was tried, and those over +4 only for some impurities and added protons. The defect's own images are removed by that model too, with static permittivities, and its cell is lined up with the clean stack at the far atoms. Each binding energy is calculated as a difference from the same line in a gas, and put on an absolute scale by the measured N 1s at 405.56 eV in NH₃ (as given in Huang, J. Chem. Theory Comput., 20, 7990, 2024). A shift uses no measured value. The valence edge of Al₀.₂₅Ga₀.₇₅N is its bulk's, at the layer's middle in the clean stack, in each functional's own bands, and a crystal's includes spin–orbit coupling. Its distance from this cell's last filled level is our DFT code's, with r²SCAN's for PBEsol. A measurement from the Fermi level is higher by that level's height over the edge. Against measurements, this study's HSE06 values (r²SCAN's at metals) were off on average by 0.32 eV (28.4%) in 55 shifts of atoms at interfaces or defects (with the right sign in 50 of the 51 of 0.3 eV or more), 0.33 eV (12.1%) in 16 shifts between layers (with the right sign in 16 of the 16 of 0.3 eV or more) and 0.42 eV (42% of a typical shift of 1 eV) in 38 lines counted from another element's or from a metal's Fermi level. Our marks are 25% with nine right signs in ten for each of the first two groups, and 0.5 eV for the third. By those, the first misses. Without GeO₂'s values, whose miss led us to change Ge's PAW file, the first group was 0.29 eV (26.6%) off, and the first misses. 49 more measured values have no calculated one. A measured peak's assignment to a bonding is itself often inferred, and some were measured on another shell, as Ga's and Ge's 3d. As a test of the frozen core, HSE06's shifts between gas molecules were set against all-electron ΔSCF in PySCF: N 1s was, on average over 5 shifts, 0.07 eV (2%) off. Each value is one atom's, in one small model, and atoms of one bonding differ by a few tenths of an eV in a glass. The core is frozen but for the hole."], "members": [{"member": "a dangling bond on N, backed by three Ga, with O in place of the N (built at H166 and N1), 1.2 Å into the Al₀.₂₅Ga₀.₇₅N from interface 2: N2, 3.2 Å from the defect's centre, with bonds to two Al and two Ga", "HSE06": 0.09, "r²SCAN": 0.09, "PBEsol": 0.09}, {"member": "a dangling bond on N, backed by three Ga, with S in place of the N (built at H166 and N1), 0.5 Å into the Al₀.₂₅Ga₀.₇₅N from interface 2: N32, 3.5 Å from the defect's centre, with bonds to three Ga and one Al", "HSE06": 0.09, "r²SCAN": 0.09, "PBEsol": 0.08}], "agreement": {"margin": 0.1, "all methods": {"on_each_member's_sign": {"agree": 0, "disagree": 0, "too_close_to_tell": 2}, "on_each_pair's_order": {"agree": 0, "disagree": 0, "too_close_to_tell": 1}}, "r²SCAN against HSE06": {"on_each_member's_sign": {"agree": 0, "disagree": 0, "too_close_to_tell": 2}, "on_each_pair's_order": {"agree": 0, "disagree": 0, "too_close_to_tell": 1}, "mean_difference": 0.0, "mean_absolute_difference_as_percent_of_the_mean_size": null, "mean_absolute_difference_in_changes_between_members_as_percent_of_their_mean_size": null}, "PBEsol against HSE06": {"on_each_member's_sign": {"agree": 0, "disagree": 0, "too_close_to_tell": 2}, "on_each_pair's_order": {"agree": 0, "disagree": 0, "too_close_to_tell": 1}, "mean_difference": -0.005, "mean_absolute_difference_as_percent_of_the_mean_size": null, "mean_absolute_difference_in_changes_between_members_as_percent_of_their_mean_size": null}}}]}